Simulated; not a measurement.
{"formula": "RaZn2As2", "space_group": "I4/mmm", "property": "orbital make-up of the electronic states", "method": {"name": "r²SCAN, with Löwdin's projections of the states", "program": "our DFT code", "known_error": "In our tests on 61 crystals, our DFT code and VASP agreed within 0.05 eV on a centre and 1 point on a share nine times in ten, but another choice of orbitals often changes a share by 10 to 60% of itself, and typically moves a centre by 0.1 eV, or by 0.3 for an early metal's d and 0.7 for a metal's p."}, "notes": ["Our DFT code projects the states on free atoms' orbitals, made orthogonal by Löwdin's method, and our own script averages over energy, so counts and shares are approximate.", "A shell's centre is the mean energy of the middle 80% of its filled states, over all its element's atoms, and its marks are the means around their 10% and 90% points. Its count includes its share of the bonds, so a formally empty shell has one too.", "In our tests against measurement (in arXiv:1505.05245 and arXiv:2007.11150), r²SCAN put the d states of Zn and Cd 1.6 to 3.2 eV too high.", "Energies are from the valence-band top, and states are counted down to −17 eV. A shell may have gaps between its marks, so its centre is a mean and needn't be a level. Weight in a distant band can pull a mark far out, and the centre too.", "The shares of the highest filled and the lowest empty state are means over any states that are degenerate with them. Those within 0.3 eV can differ, since a flatter band nearby can outweigh that state.", "The empty d shell of Ra is projected on for the shares, and not for the counts.", "The d shell of Ra is wide enough to take in part of the neighbours' states, so its weight in the filled states can be too high.", "The values leave out spin–orbit coupling.", "The remaining notes are on the crystal's structure and ground state.", "Nearly all the compounds of Ra from which the hull is built are copies of like elements' compounds, so a missing competing phase is likelier than usual."], "caution": "Some of these results are doubtful; see the notes after them.", "values": {"filled_shells": {"Zn 3d": {"electrons_per_atom": 10.0, "centre_eV": -7.47, "lower_mark_eV": -7.8, "upper_mark_eV": -7.2}, "As 4s": {"electrons_per_atom": 1.8, "centre_eV": -10.74, "lower_mark_eV": -12.4, "upper_mark_eV": -6.0}, "As 4p": {"electrons_per_atom": 4.8, "centre_eV": -2.68, "lower_mark_eV": -5.6, "upper_mark_eV": -0.9}}, "shares_within_0.3_eV_of_the_valence_band_top_percent": {"As 4p": 89, "Ra 6d": 4, "Zn 3d": 4, "the rest": 4}, "shares_within_0.3_eV_of_the_conduction_band_bottom_percent": {"Ra 6d": 52, "As 4p": 3, "Zn 3d": 1, "the rest": 44}, "shares_of_the_highest_filled_state_percent": {"As 4p": 93, "Zn 3d": 4, "the rest": 3}, "shares_of_the_lowest_empty_state_percent": {"Ra 6d": 53, "Zn 3d": 1, "the rest": 47}}, "structure": {"cell": {"a": 4.159, "c": 13.859}, "sites": [["Ra", "2a", 0, 0, 0], ["Zn", "4d", 0, 0.5, 0.25], ["As", "4e", 0, 0, 0.3583]], "relaxed_in": "r²SCAN", "starting_structure": "a guess, made by putting other elements into another crystal's structure, with its cell estimated from like compounds, by learned potentials and a fit to DFT's volumes"}, "ground_state": {"method": "r²SCAN", "program": "our DFT code", "energy_above_hull_meV_per_atom": 7, "magnetic_order": "none"}, "notes_on_the_results": {"notes": ["The rest of the states lies in shells that aren't named, such as most elements' outer s, or in no orbital, as between the atoms. At the conduction-band bottom it is so large that the named shells are a poor description. Most metals' empty p shells aren't projected on, so their neighbours' counts and shares take in part of that weight.", "The remaining notes are on the crystal's structure and ground state.", "The crystal lies 7 meV per atom above another structure of this formula, one built by analogy with a form of BaZn₂As₂, in space group Pnma.", "In r²SCAN, a gap as narrow as this crystal's is often half the real one, or less."]}, "run_times": {"this_property": ["Our DFT code, r²SCAN single point with density of states, 2 runs (5 atoms, 8×8×8 k-mesh, 14×14×14 k-mesh for the density of states): 57 to 77 s each on 4 vCPUs (Intel Xeon).", "Of these, the runs added for the analysis of the shells (methods run: r²SCAN) used 3.8 vCPU-minutes.", "Of these, the runs added for the analysis of the band edges (methods run: r²SCAN) used 5.1 vCPU-minutes.", "A calculation may also rest on runs that weren't added for it."]}}